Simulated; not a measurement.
{"formula": "TiMnRuRh", "space_group": "F-43m", "property": "Bader charges", "method": {"name": "r²SCAN, with Bader's analysis of the density", "program": "our DFT code", "known_error": "In our tests on over 100 crystals, our DFT code's and VASP's mean charges of an element differed by 0.01 e in the median, and by about 0.3 e at most, in perchlorates, where our DFT code's match a calculation with all the electrons."}, "notes": ["A Bader charge is not an oxidation state: in a salt it's usually smaller, and in an alloy it also counts how the atoms share the space.", "Our own script averages the atoms' charges, and gives any maximum of the density on a bond between two like atoms of a non-metal or metalloid to those atoms.", "Electrons between the atoms, as in an electride, count as an atom's unless the density has a maximum there.", "The remaining notes are on the crystal's structure and ground state.", "r²SCAN can give a metal moments that are too large, or that the real one lacks, and can choose the wrong order."], "caution": "The crystal's structure or ground state is in some doubt; see the notes after the results.", "structure": {"cell": {"a": 6.099}, "sites": [["Ti", "4a", 0, 0, 0], ["Mn", "4b", 0.5, 0.5, 0.5], ["Ru", "4c", 0.25, 0.25, 0.25], ["Rh", "4d", 0.75, 0.75, 0.75]], "relaxed_in": "r²SCAN", "starting_structure": "a calculated one from the Alexandria database"}, "values": {"mean_charges_e": {"Ti": 1.5, "Mn": 0.69, "Ru": -1.03, "Rh": -1.15}, "mean_basin_volumes_Å3": {"Ti": 9.1, "Mn": 10.7, "Ru": 18.5, "Rh": 18.4}}, "ground_state": {"method": "r²SCAN", "program": "our DFT code", "energy_above_hull_meV_per_atom": 56, "magnetic_order": "antiferromagnetic"}, "notes_on_the_results": {"notes": ["The remaining notes are on the crystal's structure and ground state.", "In its magnetic order, a distortion strains the crystal by up to 0.3% and shifts atoms by up to 0.02 Å, which is averaged out in the structure that is given."]}, "run_times": {"this_property": ["Our DFT code, r²SCAN single point with Bader charges (8 atoms, 2,048 k-points, spin-polarised): 71 s on 16 vCPUs (Intel Xeon)."]}}